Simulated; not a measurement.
{"reaction": "NbCl5(NHMe2) → NbCl5 + HNMe2", "what": "Loss of NHMe2 from pentachloro(dimethylamine)niobium as a neutral molecule, in the gas", "ligands": {"NHMe2": "dimethylamine"}, "about": "Each species is calculated as one uncharged molecule in vacuum, in its lowest form found, whatever its form in a real solid, liquid or vapour. Molecules are chosen to fill series, and some have never been made.", "series": ["Loss of NHMe2 from MCl5(NHMe2) as a neutral molecule, in the gas", "Loss of L from NbCl5L as a neutral molecule, in the gas"], "method": {"program": "The DFT code, in Gaussian basis sets, with all electrons and scalar relativity (X2C).", "structures": "Shapes, conformers and spins were searched with the learned potential OrbMol-v2. The lowest few of each spin were then relaxed in PBE0-D3(BJ), which also gave the harmonic vibrations. That used x2c-TZVPPall on C and H, and the energies' basis on other atoms.", "energies": "Single points on those structures, each with a search for lower electronic states, in x2c-TZVPPall (quadruple zeta from K on) with added diffuse functions, and with no counterpoise correction. Open shells are unrestricted, and so is a singlet where that lowers it. Each species has the spin that is lowest in ωB97M-V, which is the main method. ωB97M(2) is a double hybrid.", "CCSD(T)": "On restricted Hartree–Fock orbitals, in x2c-TZVPPall, plus MP2's change on going to x2c-QZVPPall with added diffuse functions. Hf to Hg instead have cc-pwCVTZ-PP and cc-pwCVQZ-PP, with core potentials. The valence is correlated, with any shells just under it, and the rest is frozen. It isn't extrapolated to a complete basis.", "thermal_terms": "An ideal gas at 1 bar, of rigid rotors with PBE0-D3(BJ)'s unscaled harmonic vibrations. The entropy of modes under about 100 cm⁻¹ is damped by Grimme's formula. Only one conformer counts, so entropies and free energies of floppy molecules are rough. All the methods share these terms, and the spin–orbit shift.", "charges_and_bond_orders": "Intrinsic charges and spin populations come from the DFT code's own form of intrinsic atomic orbitals, and bond orders are Wiberg–Mayer indices in similar orbitals.", "spin_orbit_coupling": "Its shift is that of self-consistent two-component PBE0, in a triple-zeta basis with spin–orbit core potentials on heavy atoms. A light degenerate radical has its first-order lowering instead, and a free F, Cl or Br atom has its hydride's shift plus that lowering (an atom's from the DFT code's built-in PBE atom)."}, "check_against_measurements": "This reaction counts as unchecked, as the check had too few cases like it. On 25 measured binding enthalpies of neutral ligands (mostly CO on transition metals, and amines and ethers on group 13), ωB97M-V is off by a mean of 13 kJ/mol (12%), and misses the marks that were set beforehand.", "check_of_the_search": "Of 139 random reactions that were searched again, with 2.5 times the effort and other random starts, 0 of 263 species and 2 of 32 saddles came out over 4 kJ/mol lower. The largest fall in a barrier was 41 kJ/mol (13%). The reaction enthalpies moved by a mean of 0.1 kJ/mol (0.04%). That leaves out 1 whose repeat hadn't ended.", "products_less_reactants": {"enthalpy_at_298_K_kJ_per_mol": {"ωB97M-V": 118.9, "PBE0-D3(BJ)": 112.3, "r²SCAN-D4": 110.3, "ωB97M(2)": 124.3, "CCSD(T)": 124.8}, "agreement": "The 5 values agree on its sign. They span 15 kJ/mol, or 12% of ωB97M-V's.", "its_parts_kJ_per_mol": {"ωB97M-V electronic energy": 128.9, "spin–orbit shift": -0.1, "PBE0-D3(BJ) zero-point energy": -11.0, "heating to 298 K": 1.1}, "PBE0-D3(BJ)_entropy_at_298_K_J_per_mol_K": 172, "ωB97M-V_Gibbs_energy_at_1_bar_kJ_per_mol": {"298 K": 68, "500 K": 32, "700 K": -2}, "D3(BJ)_dispersion's_part_of_PBE0's_value_kJ_per_mol": 26.5}, "the_broken_bond_in_PBE0-D3(BJ)": {"ligand": "NHMe2", "distances_Å": {"Nb–N": 2.399}, "bond_order": 0.34, "relaxed_force_constant_N_per_m": 87, "ligand's_intrinsic_charge_e": 0.22, "ligand's_Bader_charge_e": 0.13, "electronic_energy_to_part_the_unrelaxed_fragments_kJ_per_mol": 164, "their_relaxation_afterwards_kJ_per_mol": {"the rest": -37, "the ligand": -5}}, "ceilings_on_the_rate": {"method": "A rough ceiling, as no path was searched: the equilibrium constant, times the rate at which the two products would rejoin if every collision of hard spheres 5 Å across did so, and at most kT/h. A barrier to rejoining, a change of spin or the need to line up makes the real rate lower, perhaps by powers of ten. It's the forward rate alone, in the high-pressure limit, so a small molecule at a reactor's pressure can be far slower, and a surface far faster. The rates aren't checked against measurements, and an error of 10 kJ/mol changes one 8-fold at 300 °C. The methods share their entropies, whose error can be tenfold too, and isn't in the spread.", "200 °C": {"log10_of_the_rate_per_s": {"ωB97M-V": 5.7, "PBE0-D3(BJ)": 6.4, "r²SCAN-D4": 6.7, "ωB97M(2)": 5.1, "CCSD(T)": 5.0}, "spread_across_methods_in_powers_of_ten": 1.6, "in_ωB97M-V": {"set_by": "the products' parting", "ΔH_kJ_per_mol": 117, "log10_of_the_prefactor_of_exp(−ΔH/RT)_per_s": 18.6}}, "300 °C": {"log10_of_the_rate_per_s": {"ωB97M-V": 7.9, "PBE0-D3(BJ)": 8.5, "r²SCAN-D4": 8.7, "ωB97M(2)": 7.4, "CCSD(T)": 7.4}, "spread_across_methods_in_powers_of_ten": 1.3, "in_ωB97M-V": {"set_by": "the products' parting", "ΔH_kJ_per_mol": 115, "log10_of_the_prefactor_of_exp(−ΔH/RT)_per_s": 18.4}}, "400 °C": {"log10_of_the_rate_per_s": {"ωB97M-V": 9.5, "PBE0-D3(BJ)": 10.0, "r²SCAN-D4": 10.2, "ωB97M(2)": 9.1, "CCSD(T)": 9.0}, "spread_across_methods_in_powers_of_ten": 1.1, "in_ωB97M-V": {"set_by": "the products' parting", "ΔH_kJ_per_mol": 114, "log10_of_the_prefactor_of_exp(−ΔH/RT)_per_s": 18.3}}}, "species": [{"species": "NbCl5(NHMe2)", "name": "pentachloro(dimethylamine)niobium", "formula": "C2H7Cl5NNb", "spin": "singlet", "starts_relaxed": {"by the learned potential": 40, "by DFT, until clearly higher": 1}, "in_PBE0-D3(BJ)": {"bonds_to_the_centre": [{"ligand": "Cl", "count": 2, "distances_Å": {"Nb–Cl": 2.317}, "bond_order": 0.94, "relaxed_force_constant_N_per_m": 202, "ligand's_intrinsic_charge_e": -0.31}, {"ligand": "Cl", "count": 2, "distances_Å": {"Nb–Cl": 2.339}, "bond_order": 0.88, "relaxed_force_constant_N_per_m": 185, "ligand's_intrinsic_charge_e": -0.34}, {"ligand": "Cl", "count": 1, "distances_Å": {"Nb–Cl": 2.266}, "bond_order": 1.07, "relaxed_force_constant_N_per_m": 255, "ligand's_intrinsic_charge_e": -0.23}, {"ligand": "NHMe2", "count": 1, "distances_Å": {"Nb–N": 2.399}, "bond_order": 0.34, "relaxed_force_constant_N_per_m": 87, "ligand's_intrinsic_charge_e": 0.22}], "angles_degrees": {"Cl–Nb–Cl": [89, 96, 98, 166], "Cl–Nb–N": [79, 80, 86, 174]}, "centre's_charge_e": {"intrinsic": 1.31, "Bader": 2.5}, "dipole_moment_D": 4.52, "highest_filled_level_eV": -8.46, "orbital_gap_eV": 4.64, "zero_point_energy_kJ_per_mol": 271.7, "entropy_at_298_K_J_per_mol_K": 493, "strongest_harmonic_infrared_bands_[cm⁻¹,km/mol]": [[383, 294], [404, 84], [412, 142], [933, 63], [3051, 76]], "atoms_Å": "Nb 0.000 0.000 0.000; Cl 0.334 -1.819 -1.395; Cl -2.282 -0.239 -0.322; Cl 2.272 0.524 -0.181; Cl 0.149 -1.100 1.975; Cl -0.375 2.120 0.913; C 0.649 0.783 -3.180; N -0.016 1.337 -1.992; C -1.288 1.965 -2.373; H 0.042 -0.024 -3.586; H 0.769 1.558 -3.941; H 1.623 0.386 -2.907; H 0.584 2.071 -1.628; H -1.964 1.202 -2.754; H -1.743 2.435 -1.505; H -1.121 2.715 -3.151"}}, {"species": "NbCl5", "name": "niobium pentachloride", "formula": "Cl5Nb", "spin": "singlet", "starts_relaxed": {"by the learned potential": 16, "by DFT, until clearly higher": 3}, "in_PBE0-D3(BJ)": {"bonds_to_the_centre": [{"ligand": "Cl", "count": 3, "distances_Å": {"Nb–Cl": 2.263}, "bond_order": 1.06, "relaxed_force_constant_N_per_m": 229, "ligand's_intrinsic_charge_e": -0.23}, {"ligand": "Cl", "count": 2, "distances_Å": {"Nb–Cl": 2.312}, "bond_order": 0.95, "relaxed_force_constant_N_per_m": 216, "ligand's_intrinsic_charge_e": -0.3}], "angles_degrees": {"Cl–Nb–Cl": [90, 120, 180]}, "centre's_charge_e": {"intrinsic": 1.28, "Bader": 2.43}, "dipole_moment_D": 0.0, "highest_filled_level_eV": -9.15, "orbital_gap_eV": 4.86, "zero_point_energy_kJ_per_mol": 17.7, "entropy_at_298_K_J_per_mol_K": 394, "strongest_harmonic_infrared_bands_[cm⁻¹,km/mol]": [[146, 7], [176, 6], [404, 246], [438, 264]], "atoms_Å": "Nb 0.000 0.000 0.000; Cl -1.418 -1.744 0.259; Cl -1.399 1.328 1.274; Cl 1.399 -1.327 -1.276; Cl -0.253 1.413 -1.749; Cl 1.671 0.332 1.489"}}, {"species": "HNMe2", "name": "dimethylamine", "formula": "C2H7N", "smiles": "CNC", "spin": "singlet"}], "run_times": ["search over shapes, conformers and spins, with the learned potential OrbMol-v2, 3 runs (6 to 16 atoms): 16 to 96 s each on 4 vCPUs (AMD EPYC).", "PBE0-D3(BJ) relaxations and vibrations, in the DFT code (16 atoms): 365 s on 8 vCPUs (AMD EPYC).", "single points in four functionals, with PBE0's charges and bond orders, in the DFT code (16 atoms): 231 s on 8 vCPUs (AMD EPYC).", "PBE0-D3(BJ) relaxations and vibrations, in the DFT code, 2 runs (6 to 10 atoms): 17 to 376 s each on 4 vCPUs (AMD EPYC).", "single points in four functionals, with PBE0's charges and bond orders, in the DFT code, 2 runs (6 to 10 atoms): 28 to 69 s each on 4 vCPUs (AMD EPYC).", "PBE0 single points without and with spin–orbit coupling, in the DFT code (16 atoms): 37 s on 8 vCPUs (AMD EPYC).", "CCSD(T) in a triple-zeta basis, and MP2 in a quadruple-zeta one, in the DFT code (16 atoms): 546 s on 32 vCPUs (AMD EPYC).", "PBE0 single points without and with spin–orbit coupling, in the DFT code, 2 runs (6 to 10 atoms): 4 to 12 s each on 4 vCPUs (AMD EPYC).", "CCSD(T) in a triple-zeta basis, and MP2 in a quadruple-zeta one, in the DFT code (6 atoms): 39 s on 16 vCPUs (AMD EPYC).", "CCSD(T) in a triple-zeta basis, and MP2 in a quadruple-zeta one, in the DFT code (10 atoms): 11 s on 8 vCPUs (AMD EPYC).", "PBE0-D3(BJ) single points of the two unrelaxed fragments, in the DFT code (6 atoms): 13 s on 8 vCPUs (AMD EPYC)."]}